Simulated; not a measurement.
{"step": "Al(C2H5)2F* → Al(C2H5)2* + F*", "face": "RhAl(110)", "about": "Part of a network of reactions for the thermal atomic layer deposition of RhAl on itself. The slab was cut from the crystal at rev-vdW-DF2's lattice (a = 2.990 Å), and is 6.4 Å thick, with its lowest 50% of atoms held and Al and Rh outermost. In rev-vdW-DF2 it had the lowest surface energy of 8 endings of 5 low-index faces that aren't polar, each in its smallest cell, at chemical potentials midway between those of the film's equilibria with its two neighbouring solids. In rev-vdW-DF2's tests of this slab with Cl, CO and an adatom, a finer k-mesh than the energies' moved an energy of adsorption by up to 0.04 eV (2.3%), a wider cell (where the site was the same) by 0.009 eV (0.5%), and more held layers by 0.06 eV (3.7%), where the percentages are of those energies' mean size.", "method": "Plane-wave PAW DFT in our DFT code. rev-vdW-DF2 made the structures and vibrations, from starts that learned potentials proposed, and r²SCAN+rVV10, optB88-vdW and RPBE are single points on those structures. optB88-vdW is close kin to rev-vdW-DF2, so their agreement shows little, and RPBE has no dispersion, so it binds large fragments too weakly. A star marks what is adsorbed. Each fragment is alone in its cell on a clean face, where a film that grows is crowded and rough. Energies are electronic, with no zero-point energy unless they say so. The slab is Al32Rh32, with its lowest 32 atoms held, in a cell of 1.01 nm² by 25 Å, with a dipole correction. Its k-mesh is 2×2 shifted for structures and 3×3 for energies, which are extrapolated from a Gaussian smearing of 0.2 eV. Each energy had a search for lower electronic states. rev-vdW-DF2's also tested for a magnet, and the other methods have spin only where it found one. Wavenumbers are with the slab held still, so by the reduced mass the stretch of a bond to one of its atoms is too low, by up to about half where that atom is much the lighter. Reactants and products are each at their lowest found, and apart, from runs that aren't among those timed here. Free molecules and solids were relaxed in rev-vdW-DF2 too, in cells and meshes of their own, and each method has one cutoff for them and the slab. Atoms count as bonded within 1.22 times the sum of their covalent radii plus 0.1 Å, and hollows of different stacking aren't told apart.", "search": "The learned potential PET-MAD began 18 scans and 40 guesses with the bonds half made, and refined the lowest, which it also tried at 24 other places. Another learned potential climbed from 32 copies of the lowest tops. DFT tried 3 of the lowest paths, and a lower one may exist. Moves between sites and conformers are taken to be faster than the step. One calculator jumped between all these structures, which is the likely cause of any warning on its trajectory's energy.", "known_errors": ["Against 15 barriers of small molecules on Ru, Rh, Ir and NiAl, derived from measurements (three are those of functionals that match molecular beams, one of them RPBE), the mean absolute error was 0.41 eV (46% of the mean size) in rev-vdW-DF2, 0.50 (55%) in r²SCAN+rVV10, 0.35 (39%) in optB88-vdW and 0.16 (18%) in RPBE. On average rev-vdW-DF2 put the 7 from the gas 0.56 eV (77%) too low, the 5 splittings on the surface 0.29 eV (31%) too low and the 3 recombinations 0.28 eV (22%) too high. In rev-vdW-DF2, 29 differences between them of over 0.2 eV (0.87 on average) were 58% off, and 86% had the right sign. So rev-vdW-DF2 missed our pass mark (0.2 eV and 25%, with differences under 50% off and 85% right in sign). RPBE met it. Trends between faces are barely tested. No measured case had a halogen, a precursor or a large ligand, or was on Mo or a silicide.", "In all 26 whole reactions that were checked against tabulated enthalpies (of metal halides, carbonyls and RuO₄), all four methods put the way from the gaseous precursor to the film too far uphill, by a mean 1.6 to 1.9 eV a molecule (47% to 57% of the mean size). Their spread doesn't show this error, and how it's shared among the steps is unknown.", "A random 162 steps were searched again on PET-MAD alone, about three times as hard and from another seed. In rev-vdW-DF2 its top was over 0.1 eV lower (about 14% of a typical barrier) in 24, and that much higher in 11. Only 10 of the lower ones were converged saddles that lead to the products, and those were at most 0.5 eV lower.", "As a test of the program alone, VASP made r²SCAN+rVV10 single points on the same structures for 1099 steps of smaller fragments without spin. Its barriers differed from our DFT code's by a mean 0.004 eV (0.6% of their mean size), and by at most 0.03."], "outcome": "The top is a saddle that was converged on DFT's forces, with a negative curvature along its mode. DFT relaxations from its two sides gave the structures before and after it. Those could stop at 0.05 eV/Å, so either may be a shelf and no true minimum.", "top_above_the_reactants_eV": {"rev-vdW-DF2": 0.87, "r²SCAN+rVV10": 1.08, "optB88-vdW": 0.77, "RPBE": 0.55, "range": "0.53 eV, 65% of their mean size (0.31 eV without RPBE)"}, "top_above_the_free_molecule_eV": {"rev-vdW-DF2": -1.03, "r²SCAN+rVV10": -1.15, "optB88-vdW": -1.13, "RPBE": -0.1, "range": "1.05 eV, 123% of their mean size (0.12 eV without RPBE)", "signs": "agree"}, "reaction_energy_eV": {"rev-vdW-DF2": 0.83, "r²SCAN+rVV10": 0.87, "optB88-vdW": 0.83, "RPBE": 0.67, "range": "0.20 eV, 25% of their mean size (0.04 eV without RPBE)", "signs": "agree"}, "rates": {"about": "By transition-state theory, at kT/h over the highest in free energy of the top and the two sides, with no tunnelling, diffusion or count of equivalent paths. Where two fragments meet, a constant is per site, and is to be multiplied by both coverages. The adsorbate's atoms vibrate harmonically on a rigid slab, with imaginary modes and those under 50 cm⁻¹ raised to that, which understates the entropy of what is loosely bound.", "°C": [200, 300, 400], "forward": {"rev-vdW-DF2_zero_point_change_to_the_top_eV": -0.05, "rev-vdW-DF2_prefactor_over_the_top_at_300_°C_per_s": "1.0e+14", "log10_rate_constant_per_s": {"rev-vdW-DF2": [5.1, 6.7, 7.9], "r²SCAN+rVV10": [2.9, 4.9, 6.3], "optB88-vdW": [5.6, 7.2, 8.4], "RPBE": [7.3, 8.6, 9.6], "range": [4.4, 3.7, 3.3], "range_without_RPBE": [2.7, 2.3, 2.1]}}, "backward": {"rev-vdW-DF2_zero_point_change_to_the_top_eV": -0.02, "rev-vdW-DF2_prefactor_over_the_top_at_300_°C_per_s": "6.2e+12", "log10_rate_constant_per_s": {"rev-vdW-DF2": [12.4, 12.5, 12.6], "r²SCAN+rVV10": [10.7, 11.1, 11.4], "optB88-vdW": [13.0, 13.1, 13.1], "RPBE": [13.0, 13.1, 13.1], "range": [2.3, 2.0, 1.7], "range_without_RPBE": [2.3, 2.0, 1.7]}}, "from_the_gas": {"about": "Of an ideal gas that is trapped at every collision, and then either leaves or takes this step, on 15 sites a nm².", "collisions_per_site_and_s_at_10_Pa": [7900.0, 7200.0, 6600.0], "log10_chance_per_collision": {"rev-vdW-DF2": [0.0, 0.0, 0.0], "r²SCAN+rVV10": [0.0, 0.0, 0.0], "optB88-vdW": [0.0, 0.0, 0.0], "RPBE": [-5.6, -5.3, -5.0], "range": [5.6, 5.3, 5.0], "range_without_RPBE": [0.0, 0.0, 0.0]}}}, "in_rev-vdW-DF2": {"apart": {"Al(C2H5)2F*": "Al to 2 Al and 2 Rh; C to 1 Rh; F to 1 Al", "Al(C2H5)2*": "Al to 2 Al and 2 Rh; C to 1 Rh", "F*": "F to 1 Al"}, "along_the_path": {"before": {"eV_against_the_top_on_the_structures_mesh": -0.5, "parting_Al1–F16_Å": 1.88, "bonded": "Al to 2 Al and 1 Rh; F to 1 Al"}, "top": {"eV_against_the_top_on_the_structures_mesh": 0.0, "parting_Al1–F16_Å": 3.09, "bonded": "Al to 1 Al and 2 Rh; F to 1 Al"}, "after": {"eV_against_the_top_on_the_structures_mesh": -0.06, "parting_Al1–F16_Å": 4.04, "bonded": "Al to 2 Al and 2 Rh; F to 1 Al"}}, "at_the_top": {"bonds_to_the_slab_Å": {"Al1–Rh(s)": [2.52, 2.99], "Al1–Al(s)": [2.92], "F16–Al(s)": [1.71]}, "own_bonds_Å": {"Al1–C2": 1.99, "C2–C5": 1.54, "Al1–C9": 2.01, "C9–C12": 1.54}, "bader_charge_e": -0.28, "bader_charges_e": {"Al1": 2.0, "C2": -0.65, "C5": 0.03, "C9": -0.66, "C12": 0.03, "F16": -0.89}, "work_function_eV": {"clean": 5.05, "with_it": 5.13}, "d_band_centre_of_the_bonded_atoms_when_clean_eV": -1.61, "largest_move_of_a_slab_atom_Å": 0.43, "wavenumbers_cm-1": "55i 40 53 56 64 83 100 104 116 135 143 197 205 246 303 507 527 547 592 618 883 886 921 931 962 966 1138 1149 1203 1207 1352 1356 1363 1392 1437 1444 1447 1455 2827 2897 2910 2913 2924 2948 2962 2978 2981 3011", "structure_Å": "Al1 0.00 0.00 2.12; C2 -1.39 0.66 3.38; H3 -2.39 0.72 2.90; H4 -1.48 -0.09 4.19; C5 -1.01 2.04 3.96; H6 -0.95 2.81 3.18; H7 -1.74 2.39 4.70; H8 -0.03 2.01 4.46; C9 1.78 -0.28 3.01; H10 2.53 -0.79 2.37; H11 2.19 0.73 3.17; C12 1.65 -1.05 4.33; H13 1.27 -2.07 4.17; H14 2.62 -1.13 4.85; H15 0.95 -0.54 5.02; F16 0.18 -3.08 2.14; Al(s) 1.83 -0.73 -0.04; Rh(s) 0.93 1.71 -0.15; Rh(s) -0.76 -0.68 -0.18; Al(s) 0.08 -3.10 0.43"}}, "notes": ["No barrier was sought between the gas and its adsorbed state.", "In optB88-vdW, RPBE the top lies below the reactants or the products, so the barrier is only the rise to the higher of those."], "run_times": ["a search for a fragment's poses with the learned potential PET-MAD (80 atoms): 629 s on 16 vCPUs (Intel Xeon).", "a search for a step's saddles with the learned potential PET-MAD (80 atoms): 900 s on 16 vCPUs (AMD EPYC).", "rev-vdW-DF2 search for a saddle and its ends in our DFT code, with the learned potential PET-MAD choosing the steps, 2 runs (80 atoms): 122 to 1,590 s each on 16 vCPUs (AMD EPYC, Intel Xeon).", "rev-vdW-DF2 relaxation of a slab in our DFT code (64 atoms): 21 s on 16 vCPUs (AMD EPYC).", "rev-vdW-DF2 single point on a slab in our DFT code, with a search for lower electronic states, 3 runs (64 to 80 atoms): 12 to 188 s each on 16 vCPUs (AMD EPYC).", "r²SCAN+rVV10 single point on a slab in our DFT code, with a search for lower electronic states, 2 runs (64 to 80 atoms): 72 to 167 s each on 16 vCPUs (AMD EPYC, Intel Xeon).", "optB88-vdW single point on a slab in our DFT code, with a search for lower electronic states, 2 runs (64 to 80 atoms): 21 to 60 s each on 16 vCPUs (AMD EPYC, Intel Xeon).", "RPBE single point on a slab in our DFT code, with a search for lower electronic states, 2 runs (64 to 80 atoms): 18 to 37 s each on 16 vCPUs (AMD EPYC, Intel Xeon).", "searches for saddles and their ends with a learned potential, and not DFT (80 atoms): 29 s on one shared H100.", "rev-vdW-DF2 force constants of an adsorbate by finite differences in our DFT code, 3 runs (80 atoms): 437 to 505 s each on 16 vCPUs (AMD EPYC, Intel Xeon)."]}